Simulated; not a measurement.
{"formula": "BaCaLaBiO6", "space_group": "P4_2/nnm", "property": "lattice thermal conductivity", "of": {"temperature_K": 300}, "method": {"name": "harmonic phonons by finite displacements in r²SCAN", "program": "Our DFT code for the forces and phonopy 4.13 for the interpolation, with our own scripts for the force constants and sums", "known_error": "In our tests of r²SCAN, 11 of 136 crystals with a measured structure had an imaginary mode, and in 7 crystals whose lowest mode was at 20i to 73i cm⁻¹, VASP's lay within 9 cm⁻¹ of it."}, "notes": ["The vibrations are calculated without spin–orbit coupling, which can shift them with such heavy atoms.", "The remaining notes are on the crystal's structure and ground state.", "The gap in r²SCAN is typically 20 to 30% too narrow, by our tests."], "caution": "Some of these results are doubtful; see the notes after them.", "values": {"conductivity_W_per_m_K": null}, "structure": {"origin_choice": 2, "cell": {"a": 8.547, "c": 8.425}, "sites": [["Ba", "4c", 0.25, 0.25, 0.25], ["Ca", "4e", 0, 0, 0.5], ["La", "2a", 0.25, 0.75, 0.25], ["La", "2b", 0.75, 0.25, 0.25], ["Bi", "4f", 0, 0, 0], ["O", "8m", 0.0527, 0.9473, 0.2379], ["O", "16n", 0.0079, 0.7392, 0.5552]], "relaxed_in": "r²SCAN", "starting_structure": "a calculated one from the Materials Project"}, "ground_state": {"method": "r²SCAN", "program": "our DFT code", "energy_above_hull_meV_per_atom": 17, "magnetic_order": "none"}, "notes_on_the_results": {"notes": ["No conductivity was calculated, since the Boltzmann equation needs every phonon to be real.", "There are imaginary modes at 6 of the 6 wavevectors that were calculated. The lowest calculated mode is 113i cm⁻¹ at Γ. It has 86% of its kinetic energy on O and 14% on Ba, and moves the atoms mostly perpendicular to c. O moves furthest. So the crystal would distort at 0 K, unless zero-point motion prevents it. Heat can make such a structure stable, which harmonic phonons can't show.", "The remaining notes are on the crystal's structure and ground state.", "The crystal's relaxation began in space group Pnnn with 40 atoms in the primitive cell, and ended within 0.03 Å of the higher symmetry of space group P4_2/nnm.", "Learned potentials relaxed some other structures of this formula and put them higher, and DFT didn't calculate them, so one may still be lower."]}, "run_times": {"this_property": ["Our DFT code, r²SCAN single point (40 atoms, 32 k-points): 58 s on 4 vCPUs (Intel Xeon).", "Our DFT code, r²SCAN single point, 85 runs: from 13 s (40 atoms, 32 k-points) to 2.8 min (80 atoms, 16 k-points) on 16 vCPUs, summing to 95 min.", "Our DFT code, r²SCAN DFPT permittivity and Born charges with their ground state (40 atoms, 36 k-points, further k-points of its own for the field's response): 45 s on 16 vCPUs (Intel Xeon).", "phonopy, phonon spectrum and thermal properties from given force constants (40 atoms): 7 s on 4 vCPUs (AMD EPYC).", "phonopy, phonon density of states from given force constants (40 atoms): 3 s on 4 vCPUs (AMD EPYC).", "Together these used 26 vCPU-hours."]}}